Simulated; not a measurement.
{"formula": "HgCdSe2", "space_group": "P3m1", "property": "effective masses", "method": {"name": "HSE06 with spin–orbit coupling and without phonons, as the bare bands' conductivity masses, averaged over each edge's carriers at 300 K", "program": "dft"}, "caution": "Some of these results are doubtful; see the notes after them.", "values": {"electron_mass_mₑ": 0.059, "electron_mass_in_the_lightest_direction_mₑ": 0.057, "electron_mass_in_the_heaviest_direction_mₑ": 0.063, "electron_density_of_states_mass_mₑ": 0.053, "effective_density_of_conduction_states_at_300_K_per_cm3": 3.1e+17, "hole_mass_mₑ": 0.77, "hole_mass_in_the_lightest_direction_mₑ": 0.63, "hole_mass_in_the_heaviest_direction_mₑ": 1.5, "hole_density_of_states_mass_mₑ": 0.67, "effective_density_of_valence_states_at_300_K_per_cm3": 1.4e+19}, "structure": {"cell": {"a": 4.332, "c": 7.069}, "sites": [["Hg", "1a", 0, 0, 0], ["Cd", "1b", "1/3", "2/3", 0.4972], ["Se", "1a", 0, 0, 0.3769], ["Se", "1b", "1/3", "2/3", 0.8725]], "relaxed_in": "r²SCAN+rVV10", "starting_structure": "a calculated one from the Open Quantum Materials Database"}, "ground_state": {"method": "r²SCAN+rVV10", "program": "dft", "energy_above_hull_meV_per_atom": 18, "magnetic_order": "none"}, "notes_on_the_results": {"notes": ["Electrons at 300 K, from the DFT code's levels in HSE06, with spin–orbit coupling. The sums are on a k-mesh of 423,936 points, which is filled where there are carriers. HSE06's levels were found at 81 distinct points, and give a gap of 0.47 eV. The electrons lie in one valley at Γ.", "Over all their valleys, the conductivity mass is 0.057 mₑ in the ab plane and 0.063 along c, with a harmonic mean of 0.059. The density-of-states mass is 0.053 mₑ, and so the complexity factor is 0.9, which is that mass over the conductivity mass's harmonic mean in all three directions, both unrounded, to the power 3/2. Among the calculated states within 0.1 eV of the edge, the next band lies at least 1.83 eV higher at the same wavevector.", "By our limits, HSE06 was made self-consistent on a thinned k-mesh here. In our tests such a mesh left light masses up to 7% off where the direct gap was under 0.8 eV.", "The least direct gap is only 0.47 eV. Light masses often go nearly as that gap, and then share HSE06's error in it. Their mean at 300 K can be well above the mass at the edge itself.", "Holes at 300 K, from the DFT code's levels in HSE06, with spin–orbit coupling. The sums are on a k-mesh of 11,560 points, which is filled where there are carriers. HSE06's levels were found at 102 distinct points, and give a gap of 0.47 eV. The holes lie in one valley at Γ.", "Over all their valleys, the conductivity mass is 0.63 mₑ in the ab plane and 1.45 along c, with a harmonic mean of 0.77. The density-of-states mass is 0.67 mₑ, and so the complexity factor is 0.8, which is that mass over the conductivity mass's harmonic mean in all three directions, both unrounded, to the power 3/2. Among the calculated states within 0.1 eV of the edge, the next band lies at least 0.05 eV lower at the same wavevector.", "The remaining notes are on the crystal's structure and ground state.", "In r²SCAN+rVV10, a gap as narrow as this crystal's is often half the real one, or less."], "on_the_method": {"known_error": "We have no test on so narrow a gap, and in our tests on 15 crystals without moments and with gaps over 1 eV, HSE06's electron masses were typically 10% from the measured ones, while holes' are less sure."}}, "run_times": {"this_property": ["HSE06 single point (4 atoms, 196 k-points): 8 s on 16 vCPUs (AMD EPYC).", "HSE06 single point with band energies (4 atoms, 196 k-points, bands at 4 k-points): 18 s on 16 vCPUs (AMD EPYC).", "r²SCAN single point with band energies, 2 runs (4 atoms, 75 k-points, bands at 44 k-points): 5 s each on 4 vCPUs (AMD EPYC).", "r²SCAN+SOC single point with band energies, 2 runs (4 atoms, 75 k-points, bands at 44 k-points): 24 s each on 4 vCPUs (AMD EPYC).", "HSE06+SOC single point with band energies, 23 runs (4 atoms, 75 k-points): from 52 s (bands at 1 k-point) to 2.4 min (bands at 13 k-points) on 16 vCPUs (AMD EPYC), summing to 35 min.", "Together these used 9.5 vCPU-hours."]}}